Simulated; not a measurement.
{"formula": "CeAsO3", "space_group": "P2_1/m", "property": "electric field gradients and quadrupole couplings", "method": {"name": "r²SCAN+U (U = 1 eV on Ce)", "program": "dft", "known_error": "In our tests on 74 crystals, none a known magnet or with a U, 83 quadrupole couplings lay typically 10% from the measured ones, but small ones can be far off, and in four salts with nearly degenerate d orbitals Fe's Mössbauer splittings were mostly 1.6 to 3 times too large."}, "notes": ["The gradients are for atoms at rest. Vzz is the tensor's principal value of largest size. A coupling is the size of eQVzz/h, for the isotope's tabulated quadrupole moment Q (Stone, IAEA, INDC(NDS)-0833, 2021). A site's number counts its element's sites in the structure's order.", "Spin–orbit coupling is left out, which can move the gradients at and beside Ce. In our tests it moved some heavy elements' by next to nothing, and Bi's in Bi₂Se₃ by over half.", "The gradients are those of the magnetic state, whose order, uneven filling of the orbitals or slight distortion can give a site a gradient or an asymmetry that the structure's symmetry forbids. Where it makes a site's atoms differ, the largest is given. An NQR line leaves out the hyperfine field of that order, which would split it.", "The remaining notes are on the crystal's structure and ground state.", "A real form can lie above another if it is made at high pressure or temperature. DFT can also misrank two forms, as r²SCAN puts rutile above anatase, and hcp Co above bcc.", "In our tests on UO₂, CeO₂ and CeF₃, the gap in r²SCAN+U was about 1 to 3 eV too narrow (against the measured gaps in Chen and Kaltsoyannis, J. Phys. Chem. C 126, 11426, 2022; Lukens et al., Chemical Science, 2023; and Itoh et al., Journal of Luminescence, 2009).", "r²SCAN+U can choose the wrong magnetic order, or give one to a crystal that really has none."], "caution": "The crystal's structure or ground state is in some doubt; see the notes after the results.", "values": {"sites": {"Ce": {"Vzz_1e21_V_per_m2": null}, "As": {"Vzz_1e21_V_per_m2": -26.7, "asymmetry": 0.1, "Vzz_axis": "at 59° to its shortest bond (to O)", "isotope": "75As", "quadrupole_coupling_size_MHz": 201, "highest_NQR_line_MHz": 101}, "O1": {"Vzz_1e21_V_per_m2": 7.76, "asymmetry": 0.42, "isotope": "17O", "quadrupole_coupling_size_MHz": 4.81, "highest_NQR_line_MHz": 1.4}, "O2": {"Vzz_1e21_V_per_m2": 8.44, "asymmetry": 0.09, "isotope": "17O", "quadrupole_coupling_size_MHz": 5.23, "highest_NQR_line_MHz": 1.57}}}, "structure": {"cell": {"a": 4.413, "b": 5.287, "c": 6.166, "beta": 105.45}, "sites": [["Ce", "2e", 0.1626, 0.25, 0.296], ["As", "2e", 0.4224, 0.25, 0.8544], ["O", "2e", 0.8301, 0.25, 0.88], ["O", "4f", 0.3064, 0.0023, 0.657]], "relaxed_in": "r²SCAN+U (U = 1 eV on Ce)", "starting_structure": "a calculated one from the Materials Project"}, "ground_state": {"method": "r²SCAN+U", "program": "dft", "energy_above_hull_meV_per_atom": 21, "magnetic_order": "ferromagnetic", "kind_of_order_is_decided_in_this_method": false}, "notes_on_the_results": {"notes": ["In 10²¹ V/m², Vzz comes out as +7.34 (asymmetry 0.39) at Ce. That isn't given as a value, since the f shell may be partly filled, and this calculation can't be relied on for which of its orbitals are filled.", "By Löwdin's projections, As's p orbital along the axis of Vzz holds 1.02 electrons, and the two across it 0.63 each on average. These counts move charge from anions to cations, so they compare only between sites with like neighbours, and to about 0.03 electron. In our tests such counts followed large changes of a gradient, but not always those of about 10%.", "The remaining notes are on the crystal's structure and ground state.", "Another structure of this formula, one from the Materials Project in space group P2_1/c, lies 14 meV per atom below the crystal.", "The magnetic order is undecided, since the lowest states are too close to rank with confidence.", "The gap depends on the order: in r²SCAN+U and on the same k-points, another state, with opposed spins and no net moment, has a gap that is 0.06 eV wider.", "The electrons with a U may settle in several states, and this is the lowest that a search found in this cell."]}, "run_times": {"this_property": ["r²SCAN+U single point with electric field gradients (10 atoms, 280 k-points, spin-polarised): 30 s on 16 vCPUs (AMD EPYC).", "r²SCAN+U single point (10 atoms, 280 k-points, spin-polarised): 35 s on 16 vCPUs (AMD EPYC).", "Together these used 17 vCPU-minutes."]}}